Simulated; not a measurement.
{"material": "amorphous Al₀.₈Hf₀.₂O₁.₆ on monolayer MoSe₂", "family": "amorphous insulators on monolayer channels", "design": {"channel": "MoSe2", "host": "Al", "guest": "Hf", "share": 0.2, "nitrogen": 0}, "what": "one cell of amorphous Al₀.₈Hf₀.₂O₁.₆", "formula": "Al36Hf9O72", "method": "Quenched from the melt with the learned potential PET-MAD, which also gave the vibrations, and relaxed with its cell in r²SCAN (our DFT code). The gap with vibrations is from one snapshot, so its difference from the gap at rest is noisy. A gap is at Γ. It passes over one filled level for every 20 anions, and up to as many empty ones that are spread over fewer than ten atoms. Our DFT code is version 0.2.0, and VASP is version 6.6.1, in our patched build r10. PET-MAD gives forces in two ways, as the gradient of its energy and by a quicker direct prediction, which needn't agree with it. This cell was quenched with the gradient, and the glasses in the method's own check against measurements with the direct forces. The optical permittivity is from r²SCAN in VASP.", "check_against_measurements": {"summary": "This method failed its check, against 20 barriers for holes by photoemission on MoS₂ and WS₂ of one or more layers. A change of insulator was 1.31 eV off (root mean square), where 0.5 was allowed and predicting no change gives 1.28. The values were 1.0 eV off, and the worst, one each of TiO₂ and ZnO, 2.5 eV. Three changes of channel on silica were 0.95 eV off, against 0.57. Six conduction edges by internal photoemission were from 0.4 eV too low to 1.4 eV too high. These figures are from before hydrogen was tethered to the anions in the melt. The channel's gap, which the barrier for electrons subtracts, is unchecked, as are the density, the permittivity and the bonds.", "properties": {}}, "caveats": ["By our own rule, a cell is partly crystallised if its cations' strongest Bragg peak is over half a perfect crystal's. Glassy ones have 0.15 to 0.4 of it, and some lie between.", "The hybrid's gaps of these glasses can miss those of real films by about 2 eV either way. Silica's is 9.9 eV against a measured 8.9 (Afanas'ev and Stesmans, 2000)."], "quench_ps": 14.1, "partly_crystallised": false, "density_g_cm3": 4.714, "optical_permittivity_zz": 3.084, "gap_ev": {"r2scan": 4.752, "hse06": 5.842, "dielectric_dependent_pbe0": 7.328, "dielectric_dependent_pbe0_with_vibrations": 7.079}, "cations": {"Al": {"anions_around": 4.583, "median_bond_angstrom": 1.814}, "Hf": {"anions_around": 6.444, "median_bond_angstrom": 2.118}}, "largest_force_left_ev_angstrom": 0.053, "structure_from_learned_potential": {"lattice_angstrom": [[10.98, 0.0, 0.0], [0.0, 10.98, 0.0], [0.0, 0.0, 10.98]], "sites_fractional": [["O", 0.1954, 0.0145, 0.5184], ["O", 0.6157, 0.6131, 0.5085], ["O", 0.3902, 0.0029, 0.7021], ["O", 0.819, 0.502, 0.5733], ["Al", 0.5762, 0.2177, 0.9486], ["Al", 0.6348, 0.7727, 0.7894], ["Al", 0.624, 0.4655, 0.4403], ["Al", 0.842, 0.2964, 0.8867], ["O", 0.4244, 0.822, 0.9394], ["O", 0.6267, 0.7987, 0.3711], ["O", 0.6149, 0.381, 0.5885], ["Al", 0.28, 0.2272, 0.9424], ["Hf", 0.7903, 0.0004, 0.9736], ["O", 0.9892, 0.5466, 0.3211], ["Al", 0.765, 0.6559, 0.5541], ["Al", 0.699, 0.7948, 0.2312], ["Al", 0.2757, 0.6332, 0.6194], ["O", 0.2686, 0.4129, 0.9496], ["O", 0.7077, 0.4835, 0.3097], ["Al", 0.1872, 0.4065, 0.5354], ["O", 0.6346, 0.0029, 0.5988], ["Al", 0.4383, 0.3103, 0.265], ["O", 0.0271, 0.0436, 0.2919], ["Al", 0.7466, 0.408, 0.6768], ["O", 0.5908, 0.7313, 0.1238], ["O", 0.1294, 0.2077, 0.0062], ["Al", 0.9751, 0.245, 0.6467], ["Hf", 0.262, 0.1351, 0.657], ["O", 0.2629, 0.9544, 0.2824], ["O", 0.9112, 0.6852, 0.4947], ["O", 0.8514, 0.062, 0.166], ["O", 0.8367, 0.2836, 0.7247], ["O", 0.7963, 0.5272, 0.0421], ["Al", 0.9808, 0.549, 0.5856], ["O", 0.5864, 0.1594, 0.8056], ["O", 0.2093, 0.8517, 0.0636], ["O", 0.9839, 0.8953, 0.5872], ["O", 0.7534, 0.7599, 0.6792], ["O", 0.2437, 0.6504, 0.2162], ["Al", 0.132, 0.8658, 0.523], ["Al", 0.3217, 0.9319, 0.9896], ["Al", 0.6483, 0.4966, 0.9287], ["O", 0.2426, 0.7952, 0.6241], ["Hf", 0.9208, 0.5724, 0.9145], ["O", 0.6618, 0.1157, 0.038], ["O", 0.4864, 0.7643, 0.7234], ["O", 0.6543, 0.8886, 0.9028], ["O", 0.6835, 0.9242, 0.136], ["Al", 0.0861, 0.4304, 0.2872], ["O", 0.2201, 0.4447, 0.3793], ["Al", 0.556, 0.8678, 0.0358], ["Al", 0.5291, 0.0896, 0.6821], ["Hf", 0.0622, 0.0605, 0.8968], ["O", 0.9147, 0.308, 0.1282], ["O", 0.6993, 0.3282, 0.9608], ["O", 0.3743, 0.4347, 0.1859], ["O", 0.3364, 0.1804, 0.2756], ["O", 0.5733, 0.4772, 0.0787], ["Al", 0.933, 0.1883, 0.2459], ["Al", 0.4602, 0.3398, 0.5603], ["O", 0.4922, 0.4285, 0.8648], ["Al", 0.1911, 0.8092, 0.2315], ["O", 0.1425, 0.5661, 0.5717], ["Al", 0.4297, 0.6754, 0.8681], ["O", 0.8525, 0.9724, 0.7777], ["O", 0.8962, 0.1503, 0.9248], ["O", 0.0877, 0.8787, 0.8447], ["O", 0.7875, 0.2394, 0.2977], ["Al", 0.3415, 0.4286, 0.7937], ["O", 0.1253, 0.4425, 0.1321], ["O", 0.4275, 0.2489, 0.0117], ["O", 0.9151, 0.1492, 0.5378], ["Al", 0.3239, 0.5602, 0.331], ["Al", 0.0465, 0.3387, 0.0418], ["O", 0.5927, 0.6464, 0.8834], ["O", 0.0331, 0.3833, 0.594], ["Al", 0.5023, 0.7081, 0.4341], ["O", 0.4805, 0.383, 0.4064], ["O", 0.3219, 0.595, 0.7732], ["O", 0.9749, 0.391, 0.9082], ["O", 0.3614, 0.6317, 0.4818], ["O", 0.9682, 0.6239, 0.7358], ["Al", 0.2171, 0.5629, 0.0673], ["Al", 0.4969, 0.6053, 0.1425], ["Hf", 0.9426, 0.8107, 0.7522], ["Al", 0.4208, 0.4191, 0.0221], ["Al", 0.9729, 0.7035, 0.3391], ["Al", 0.0594, 0.7987, 0.0062], ["O", 0.7626, 0.4927, 0.8111], ["O", 0.2098, 0.2412, 0.5152], ["O", 0.898, 0.7568, 0.9284], ["Hf", 0.1765, 0.1229, 0.3657], ["Al", 0.392, 0.8587, 0.6378], ["O", 0.4389, 0.9794, 0.0955], ["O", 0.7488, 0.0035, 0.4034], ["Al", 0.396, 0.0299, 0.241], ["O", 0.0633, 0.2685, 0.3103], ["O", 0.46, 0.8584, 0.495], ["O", 0.8515, 0.8049, 0.2745], ["O", 0.9754, 0.9499, 0.0308], ["O", 0.5294, 0.0351, 0.327], ["Al", 0.5949, 0.9434, 0.4448], ["Hf", 0.7382, 0.3864, 0.1669], ["O", 0.0377, 0.7894, 0.1779], ["O", 0.0935, 0.6343, 0.9842], ["O", 0.381, 0.5996, 0.0201], ["Hf", 0.6805, 0.1034, 0.2336], ["O", 0.2587, 0.0583, 0.9116], ["O", 0.4725, 0.621, 0.2975], ["Al", 0.9466, 0.9287, 0.202], ["Hf", 0.829, 0.0049, 0.5697], ["O", 0.5817, 0.2653, 0.2064], ["O", 0.1133, 0.7879, 0.3859], ["O", 0.3352, 0.423, 0.6219], ["O", 0.4396, 0.1875, 0.5879], ["O", 0.0813, 0.1491, 0.732], ["O", 0.2994, 0.2638, 0.785]]}, "structure_after_r2scan": {"lattice_angstrom": [[10.93, 0.052, -0.279], [0.052, 11.07, -0.007], [-0.279, -0.007, 10.866]], "sites_fractional": [["O", 0.1964, 0.0141, 0.5224], ["O", 0.613, 0.6117, 0.514], ["O", 0.3999, 0.0016, 0.7047], ["O", 0.8212, 0.5039, 0.5755], ["Al", 0.5724, 0.2247, 0.9479], ["Al", 0.6384, 0.7681, 0.7928], ["Al", 0.6094, 0.4708, 0.434], ["Al", 0.8347, 0.305, 0.8809], ["O", 0.4217, 0.8227, 0.9356], ["O", 0.6328, 0.7965, 0.3793], ["O", 0.6129, 0.3801, 0.5799], ["Al", 0.2748, 0.227, 0.9403], ["Hf", 0.7832, 0.0139, 0.9727], ["O", 0.9855, 0.5481, 0.3136], ["Al", 0.7651, 0.6556, 0.5523], ["Al", 0.7, 0.8016, 0.2377], ["Al", 0.2786, 0.6352, 0.6151], ["O", 0.2665, 0.4178, 0.9468], ["O", 0.7059, 0.4817, 0.3157], ["Al", 0.1877, 0.4062, 0.5348], ["O", 0.6408, 0.0056, 0.5992], ["Al", 0.4319, 0.3072, 0.2602], ["O", 0.0295, 0.0438, 0.2924], ["Al", 0.7467, 0.4078, 0.6689], ["O", 0.5898, 0.7363, 0.1282], ["O", 0.1287, 0.2035, 0.0044], ["Al", 0.9759, 0.2485, 0.6414], ["Hf", 0.2635, 0.1315, 0.6644], ["O", 0.265, 0.9511, 0.2871], ["O", 0.9118, 0.6835, 0.4967], ["O", 0.8486, 0.0631, 0.1647], ["O", 0.837, 0.2818, 0.7158], ["O", 0.7981, 0.526, 0.0432], ["Al", 0.9829, 0.5472, 0.589], ["O", 0.5986, 0.1575, 0.8094], ["O", 0.2099, 0.8543, 0.0647], ["O", 0.9859, 0.8949, 0.5866], ["O", 0.754, 0.7569, 0.6822], ["O", 0.2467, 0.6492, 0.2163], ["Al", 0.1321, 0.868, 0.5232], ["Al", 0.3153, 0.9302, 0.9822], ["Al", 0.6506, 0.4942, 0.9332], ["O", 0.2468, 0.7962, 0.6239], ["Hf", 0.9244, 0.5711, 0.9206], ["O", 0.6519, 0.1191, 0.043], ["O", 0.4888, 0.761, 0.7222], ["O", 0.6545, 0.8879, 0.9041], ["O", 0.6786, 0.9288, 0.1415], ["Al", 0.0819, 0.4305, 0.2838], ["O", 0.2185, 0.4455, 0.3788], ["Al", 0.5541, 0.8724, 0.0359], ["Al", 0.5361, 0.0884, 0.683], ["Hf", 0.0504, 0.0579, 0.8885], ["O", 0.9157, 0.3065, 0.1302], ["O", 0.699, 0.3282, 0.9691], ["O", 0.3679, 0.4344, 0.1816], ["O", 0.3328, 0.1786, 0.2721], ["O", 0.575, 0.4782, 0.0843], ["Al", 0.9342, 0.1866, 0.2473], ["Al", 0.4574, 0.3372, 0.5584], ["O", 0.4932, 0.4226, 0.8684], ["Al", 0.1926, 0.8073, 0.2326], ["O", 0.1432, 0.5661, 0.5714], ["Al", 0.4315, 0.6763, 0.868], ["O", 0.865, 0.9769, 0.7763], ["O", 0.8886, 0.1571, 0.9225], ["O", 0.0881, 0.8745, 0.8473], ["O", 0.7917, 0.2389, 0.2988], ["Al", 0.3403, 0.4297, 0.7924], ["O", 0.1227, 0.4402, 0.1298], ["O", 0.4249, 0.2502, 0.0126], ["O", 0.9207, 0.1513, 0.5281], ["Al", 0.3276, 0.5534, 0.3307], ["Al", 0.0438, 0.3313, 0.0429], ["O", 0.5962, 0.6433, 0.8863], ["O", 0.0357, 0.3843, 0.5927], ["Al", 0.5025, 0.7099, 0.4363], ["O", 0.4656, 0.3865, 0.4031], ["O", 0.3245, 0.5946, 0.7713], ["O", 0.974, 0.39, 0.9076], ["O", 0.362, 0.634, 0.4793], ["O", 0.9708, 0.6189, 0.7399], ["Al", 0.2208, 0.5556, 0.0679], ["Al", 0.5025, 0.6089, 0.1441], ["Hf", 0.9426, 0.804, 0.7497], ["Al", 0.4212, 0.4209, 0.0224], ["Al", 0.9732, 0.7026, 0.3422], ["Al", 0.0592, 0.7996, 0.005], ["O", 0.7601, 0.4773, 0.8135], ["O", 0.2116, 0.2406, 0.5193], ["O", 0.8984, 0.7536, 0.9239], ["Hf", 0.18, 0.1237, 0.3682], ["Al", 0.3958, 0.8601, 0.636], ["O", 0.4333, 0.9803, 0.0928], ["O", 0.7492, 0.0025, 0.403], ["Al", 0.3917, 0.0282, 0.2389], ["O", 0.066, 0.2687, 0.3119], ["O", 0.462, 0.8596, 0.4934], ["O", 0.8559, 0.8083, 0.2754], ["O", 0.9676, 0.9519, 0.0263], ["O", 0.5281, 0.0353, 0.3278], ["Al", 0.5972, 0.943, 0.4466], ["Hf", 0.74, 0.3855, 0.1733], ["O", 0.0375, 0.7923, 0.1731], ["O", 0.0957, 0.6347, 0.9866], ["O", 0.3842, 0.6008, 0.0198], ["Hf", 0.678, 0.1049, 0.2373], ["O", 0.2538, 0.0581, 0.8981], ["O", 0.4789, 0.6137, 0.3009], ["Al", 0.9471, 0.9292, 0.1992], ["Hf", 0.8364, 0.0117, 0.5705], ["O", 0.579, 0.2675, 0.2147], ["O", 0.1134, 0.7867, 0.3867], ["O", 0.338, 0.4231, 0.6212], ["O", 0.4402, 0.187, 0.5919], ["O", 0.0797, 0.1508, 0.7296], ["O", 0.2967, 0.2676, 0.7845]]}, "run_times": ["r²SCAN and HSE06 on the channel in our DFT code, 2 runs (3 to 12 atoms): 10 to 58 s each on 16 vCPUs (AMD EPYC).", "melt and quench of the film with PET-MAD, 16 runs (155 atoms): 2,540 to 5,944 s each on 4 vCPUs (AMD EPYC).", "relaxation of the sheet on the film with PET-MAD and D3, 16 runs (191 atoms): 430 to 1,486 s each on 4 vCPUs (AMD EPYC, Intel Xeon).", "r²SCAN+rVV10 relaxation of the stack in our DFT code, 16 runs (191 atoms): 97 to 291 s each on 16 vCPUs (AMD EPYC).", "melt, quench and vibrations of the glass with PET-MAD, on its energy's gradient, 6 runs (117 atoms): 4,605 to 6,360 s each on 4 vCPUs (AMD EPYC).", "r²SCAN relaxation of the glass in our DFT code, 6 runs (117 atoms): 74 to 332 s each on 16 vCPUs (AMD EPYC).", "levels of the glass in our DFT code, once with HSE06 and twice with dielectric-dependent PBE0, 6 runs (117 atoms): 200 to 386 s each on 16 vCPUs (AMD EPYC)."]}